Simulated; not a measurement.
{"formula": "Ba2ZnFeO6", "space_group": "Fm-3m", "property": "orbital make-up of the electronic states", "method": {"name": "r²SCAN+U (U = 2.5 eV on Fe), with Löwdin's projections of the states", "program": "our DFT code", "known_error": "In our tests on eleven compounds of Cr to Ni, VASP's U, which acts on other orbitals than our DFT code's, gave the d states 1 to 9 points more of the valence edge, in one made the lowest empty state another band's, and moved the d states' centre up by up to 0.4 eV and the anion's p down by up to 0.6 in the five where those were compared, while another choice of orbitals often changes a share by 10 to 60% of itself."}, "notes": ["Our DFT code projects the states on free atoms' orbitals, made orthogonal by Löwdin's method, and our own script averages over energy, so counts and shares are approximate.", "A shell's centre is the mean energy of the middle 80% of its filled states, over all its element's atoms, and its marks are the means around their 10% and 90% points. Its count includes its share of the bonds, so a formally empty shell has one too.", "What a shell has below the lowest energy that is counted, as in the 2s bands of N, O and F, is left out, so its count can be short.", "In our tests against measurement (in arXiv:1505.05245 and arXiv:2007.11150), r²SCAN put the d states of Zn and Cd 1.6 to 3.2 eV too high.", "Energies are from the Fermi level, and states are counted down to −12 eV, or −17 for Ba 5p and Zn 3d. A shell may have gaps between its marks, so its centre is a mean and needn't be a level. Weight in a distant band can pull a mark far out, and the centre too.", "The U lowers the filled states of the shell that it acts on and raises the empty ones, so these figures depend on its size.", "Densities of states are of both spins, and are converged to about 5%, except beside narrow peaks and in dips. Those at the Fermi level are averaged over about 0.1 eV, so beside a steep edge they take in its tail.", "The rest of the states lies in shells that aren't named, such as most elements' outer s, or in no orbital, as between the atoms. Most metals' empty p shells aren't projected on, so their neighbours' counts and shares take in part of that weight.", "The empty d shell of Ba is projected on for the shares, and not for the counts.", "The d shell of Ba is wide enough to take in part of the neighbours' states, so its weight at the Fermi level can be too high.", "These states are calculated without spin–orbit coupling, which would split Ba 5p.", "The remaining notes are on the crystal's structure and ground state.", "r²SCAN+U can choose the wrong magnetic order, or give one to a crystal that really has none."], "caution": "The crystal's structure or ground state is in some doubt; see the notes after the results.", "values": {"filled_shells": {"Ba 5p": {"electrons_per_atom": 5.9, "centre_eV": -9.87, "lower_mark_eV": -10.3, "upper_mark_eV": -8.0}, "Zn 3d": {"electrons_per_atom": 9.9, "centre_eV": -5.19, "lower_mark_eV": -5.9, "upper_mark_eV": -3.3}, "Fe 3d": {"electrons_per_atom": 5.7, "centre_eV": -5.15, "lower_mark_eV": -6.3, "upper_mark_eV": -2.0}, "O 2p": {"electrons_per_atom": 5.1, "centre_eV": -1.97, "lower_mark_eV": -5.3, "upper_mark_eV": -0.4}}, "states_at_the_fermi_level_per_eV_per_atom": 0.57, "mean_states_per_eV_per_atom_in_ranges_from_the_fermi_level": {"−1.5 to 0 eV": 1.1, "−0.3 to 0 eV": 0.64, "0 to 0.3 eV": 0.35, "0 to 1.5 eV": 0.13}, "shares_at_the_fermi_level_percent": {"O 2p": 93, "Zn 3d": 1, "Ba 5d": 1, "Fe 3d": 1, "the rest": 3}, "states_at_the_fermi_level_per_eV_per_atom_of_its_element": {"Ba 5d": 0.037, "Zn 3d": 0.082, "Fe 3d": 0.055, "O 2p": 0.89}}, "structure": {"cell": {"a": 7.969}, "sites": [["Ba", "8c", 0.25, 0.25, 0.25], ["Zn", "4a", 0, 0, 0], ["Fe", "4b", 0.5, 0.5, 0.5], ["O", "24e", 0.2637, 0, 0]], "relaxed_in": "r²SCAN+U (U = 2.5 eV on Fe)", "starting_structure": "a calculated one from the Alexandria database"}, "ground_state": {"method": "r²SCAN+U", "program": "our DFT code", "energy_above_hull_meV_per_atom": 114, "magnetic_order": "ferromagnetic"}, "notes_on_the_results": {"notes": ["Within 1.5 eV of the Fermi level the density of states, per eV and atom and averaged over about 0.1 eV, is highest (1.55) at −1.35 eV. It stays above half of that from −1.58 to −0.23 eV, which reaches beyond those 1.5 eV. Within 1.5 eV of the Fermi level it is lowest (0.034) at +0.45 eV.", "The remaining notes are on the crystal's structure and ground state.", "The Fe ions lie on a symmetry axis and, by a rough count from the net moment, may have their d level partly filled. Uniform strains that split it led to no clearly lower state, but no run started from a Jahn–Teller distortion that alternates from ion to ion. So r²SCAN+U could have missed a gap that needs such a distortion, or an order of the orbitals or charges.", "The electrons with a U may settle in several states, and this is the lowest that a search found in this cell.", "The crystal comes out as a metal with its U, which suits insulators: a U favours moments, and an order of charges or orbitals that would open a gap can be missed."]}, "run_times": {"this_property": ["Our DFT code, r²SCAN+U single point with density of states, 2 runs (10 atoms, 8×8×8 k-mesh, 14×14×14 k-mesh for the density of states, spin-polarised): 16 to 24 s each on 16 vCPUs (Intel Xeon).", "Of these, the runs added for the analysis of the shells (methods run: r²SCAN+U) used 4.3 vCPU-minutes.", "Of these, the runs added for the analysis of the Fermi level (methods run: r²SCAN+U) used 6.4 vCPU-minutes.", "A calculation may also rest on runs that weren't added for it."]}}